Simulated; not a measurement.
{"material": "amorphous SiO₂/largely crystalline HfO₂ with an oxide layer of 75% Th and 25% Mg", "family": "dipole layers between amorphous silica and largely crystalline hafnia", "design": {"dopant": "Th", "codopant": "Mg", "share": 25}, "added_cations_1e14_per_cm2": {"Mg": 1.81, "Th": 5.44}, "method": "Learned potentials made this structure. NEP89 quenched the two films, and PET-MAD relaxed them, and then, with every mass set to 25 u, melted the middle of the stack at 5000 K, held it at 3200 K for 4.5 ps, cooled it to 1400 K in 9 ps and then to 100 K, and relaxed it. r²SCAN at 500 eV (PAW, Γ point, dipole correction) then relaxed it for up to 12 steps, towards 0.12 eV/Å. Atoms tagged 0 stayed where the potentials put them, and those tagged 2 moved as one body. The undoped stacks' and crystalline oxides' values were calculated beforehand in the DFT code, with the same PAW files. A threshold shift is the vacuum step of a blank, which is the same stack with a layer of HfO₂, less this stack's.", "check_against_measurements": "This method missed its check: for six elements, differences between mean shifts were 0.32 V off, where 0.25 was allowed and predicting no change gives 0.44. That supports a large change's direction, and not its size. The other quantities are unchecked. No measured shift was compared for Th.", "limits": "There is no silicon channel, gate metal or fixed charge, and the layer was put at the interface by hand. The potentials have no explicit long-range electrostatics. PET-MAD's energies favour large dipoles more than r²SCAN's do, so it probably exaggerates differences between layers. The slab's free faces can set its gap. The melt's height is fixed by an assumed volume for each oxide, which the added thickness mostly repeats.", "note": "This is one small glass. Its step scatters from glass to glass by 0.6 to 1.2 V, depending on the layer, so only the mean of many is a prediction. A state's shares are as the DFT code divides it among the atoms, and another division would give other shares.", "zero_of_the_shifts": "The blank only adds HfO₂ to HfO₂, which should shift nothing, yet its vacuum step lies 0.26 ± 0.05 V from that of the stack with no layer, for an unknown cause. So the zero of these shifts is unsure by about that much, and those from the blank were mostly more negative than the measured ones.", "threshold_shift_of_all_cells_V": {"mean": -0.426, "standard_error": 0.066, "cells": 126, "mean_from_the_stack_with_no_layer": -0.151}, "r2SCAN": {"vacuum_step_hafnia_less_silica_eV": -1.226, "slab_gap_eV": 4.307, "highest_filled_state_shares": {"O": 0.92, "Si": 0.0, "Hf": 0.01, "Th": 0.07, "Mg": 0.0}, "lowest_empty_state_shares": {"O": 0.39, "Si": 0.0, "Hf": 0.61, "Th": 0.0, "Mg": 0.0}, "threshold_shift_V": -0.434, "largest_force_left_eV_per_angstrom": 0.062, "dopants": {"Mg": {"effective_coordination_number": 4.02, "oxygen_bond_angstrom": 2.015, "share_of_its_oxygens_on_Si": 0.0, "share_of_its_oxygens_on_Hf": 0.75}, "Th": {"effective_coordination_number": 5.96, "oxygen_bond_angstrom": 2.346, "share_of_its_oxygens_on_Si": 0.46, "share_of_its_oxygens_on_Hf": 0.5}}, "Si_O_Si_bridges": 42, "oxygens_on_one_Si": 12, "O_O_bonds": 0}, "structure_from_the_learned_potentials": {"cell_angstrom": [10.5, 10.5, 29.0], "elements": "O O O O O O Si O O O O Si O Si O O O O O O Si Si O O O Si O O Si Si O O Si O O O Si Si O O O Si O Si O Si O O O O O Si Si Si O O Si Si O Si O Si O Si O O O Si O O O Si O Hf Hf O O Hf O Hf Hf O O Hf O O Hf O O O O O Hf Hf Hf O O O O O O Hf O Hf O O O Hf O Hf O Hf Hf Hf O O Hf O O O O O O Hf O O O O O O O O Hf O O O Hf Hf O O Hf Hf O O O Th Mg Th O O O O O O Th O Th O O Th O O Mg O O Th", "tags": "0111001010010010101010111001010000101100101101000110011100100100110111011222112211222222211111112221222212221112211111212111122211211221212221111111111111111111111111", "positions_angstrom": [[5.513, 0.102, 5.498], [9.649, 0.696, 9.82], [9.28, 5.028, 12.1], [8.308, 7.532, 11.779], [1.048, 9.253, 6.262], [4.401, 6.578, 8.386], [4.326, 3.646, 9.594], [0.268, 1.223, 5.457], [4.112, 8.511, 10.224], [9.171, 1.807, 7.443], [7.974, 6.078, 5.329], [5.215, 2.428, 12.136], [6.774, 4.021, 6.307], [9.333, 6.546, 8.07], [5.797, 0.925, 12.473], [2.059, 8.61, 8.575], [0.107, 0.418, 12.27], [5.366, 3.629, 8.389], [9.488, 6.481, 9.696], [2.837, 3.448, 8.948], [5.164, 7.664, 9.321], [8.251, 4.642, 6.107], [4.137, 4.958, 10.563], [0.209, 7.106, 12.172], [6.24, 3.574, 12.592], [6.03, 10.327, 8.512], [4.247, 4.987, 6.344], [6.376, 0.09, 10.056], [10.263, 1.562, 8.595], [2.51, 8.395, 10.093], [8.074, 7.434, 7.516], [4.642, 2.486, 6.09], [9.298, 1.867, 5.823], [9.106, 3.44, 5.385], [8.755, 2.332, 11.783], [2.879, 0.58, 5.997], [6.585, 10.263, 11.638], [2.722, 5.531, 11.142], [4.71, 0.629, 7.971], [7.489, 8.835, 5.402], [1.903, 1.715, 10.819], [4.408, 0.924, 6.381], [2.182, 6.843, 10.402], [1.717, 0.447, 11.821], [7.22, 0.104, 7.458], [6.697, 7.326, 11.872], [5.75, 8.758, 8.275], [9.016, 5.047, 7.497], [2.831, 7.26, 6.441], [1.573, 4.36, 11.031], [1.868, 9.522, 11.04], [1.318, 0.357, 6.377], [1.547, 7.996, 7.168], [1.63, 3.093, 10.005], [2.533, 0.472, 13.171], [2.872, 5.736, 12.72], [7.268, 7.373, 6.082], [4.265, 6.544, 6.764], [6.096, 8.828, 12.152], [5.257, 3.793, 6.776], [1.049, 0.831, 7.914], [4.572, 8.487, 15.375], [5.643, 7.14, 6.122], [7.098, 10.354, 5.847], [4.786, 2.46, 10.586], [6.208, 6.979, 10.335], [0.276, 7.023, 7.45], [9.278, 0.91, 11.391], [5.568, 9.785, 15.048], [0.254, 2.98, 9.201], [8.124, 0.929, 5.185], [9.458, 6.447, 11.344], [4.007, 4.821, 17.839], [0.369, 2.136, 23.384], [0.37, 7.391, 23.383], [5.622, 3.29, 23.806], [9.247, 7.16, 17.47], [5.674, 3.53, 17.2], [9.123, 8.541, 23.807], [9.12, 9.976, 22.279], [0.372, 0.634, 19.681], [7.286, 7.843, 19.406], [2.115, 8.539, 23.809], [7.369, 7.393, 23.388], [7.369, 0.887, 21.798], [3.869, 0.887, 21.796], [2.12, 4.725, 22.286], [5.62, 8.54, 23.815], [9.12, 6.099, 23.756], [5.631, 5.008, 20.182], [4.052, 2.327, 18.132], [3.688, 10.012, 18.022], [7.337, 0.12, 15.869], [5.425, 8.8, 18.481], [7.635, 1.325, 19.598], [0.191, 9.86, 18.14], [7.373, 3.613, 21.991], [3.87, 6.138, 21.801], [0.373, 6.13, 21.803], [9.044, 10.076, 20.143], [0.371, 3.604, 21.994], [3.869, 7.389, 23.387], [5.617, 0.849, 23.753], [2.119, 9.974, 22.278], [9.494, 2.219, 19.694], [0.37, 8.854, 21.984], [2.122, 6.097, 23.757], [5.621, 4.73, 22.282], [2.031, 4.894, 15.539], [3.735, 0.92, 19.465], [3.169, 9.317, 15.384], [5.619, 9.978, 22.283], [9.123, 4.728, 22.285], [7.403, 5.851, 19.604], [9.123, 4.908, 20.085], [6.445, 4.495, 15.4], [0.345, 3.869, 19.555], [7.143, 8.88, 17.15], [2.118, 3.286, 23.814], [6.709, 2.768, 18.777], [3.87, 3.612, 21.997], [2.088, 4.802, 20.16], [0.414, 7.166, 14.94], [3.842, 5.725, 19.602], [6.088, 1.685, 16.11], [9.119, 0.846, 23.751], [3.871, 8.861, 21.998], [0.369, 0.88, 21.799], [8.184, 8.704, 14.838], [0.688, 4.46, 17.739], [7.369, 6.139, 21.803], [8.674, 1.192, 14.859], [8.773, 8.906, 18.36], [9.12, 3.288, 23.811], [5.618, 6.098, 23.756], [4.942, 7.839, 16.812], [7.37, 2.143, 23.38], [1.839, 9.318, 16.958], [7.369, 8.861, 21.997], [2.118, 0.844, 23.75], [3.869, 2.139, 23.382], [2.478, 3.54, 16.991], [5.644, 0.044, 19.805], [1.803, 7.547, 17.498], [2.145, 10.302, 20.177], [10.08, 8.805, 13.785], [0.218, 1.421, 15.071], [7.524, 6.647, 15.885], [1.984, 1.779, 16.063], [8.194, 10.295, 11.893], [8.095, 0.43, 17.847], [3.989, 2.723, 13.149], [6.431, 6.221, 12.978], [6.877, 5.343, 17.764], [4.68, 5.0, 14.018], [10.493, 3.122, 14.091], [8.288, 3.446, 13.697], [1.574, 2.198, 19.126], [0.524, 9.964, 15.416], [0.719, 5.247, 13.742], [4.62, 7.194, 14.46], [4.399, 7.561, 19.502], [0.543, 6.291, 16.79], [9.01, 5.345, 14.925], [4.126, 3.354, 15.717], [3.894, 1.144, 14.898]]}, "structure_after_r2SCAN": {"cell_angstrom": [10.5, 10.5, 29.0], "elements": "O O O O O O Si O O O O Si O Si O O O O O O Si Si O O O Si O O Si Si O O Si O O O Si Si O O O Si O Si O Si O O O O O Si Si Si O O Si Si O Si O Si O Si O O O Si O O O Si O Hf Hf O O Hf O Hf Hf O O Hf O O Hf O O O O O Hf Hf Hf O O O O O O Hf O Hf O O O Hf O Hf O Hf Hf Hf O O Hf O O O O O O Hf O O O O O O O O Hf O O O Hf Hf O O Hf Hf O O O Th Mg Th O O O O O O Th O Th O O Th O O Mg O O Th", "tags": "0111001010010010101010111001010000101100101101000110011100100100110111011222112211222222211111112221222212221112211111212111122211211221212221111111111111111111111111", "positions_angstrom": [[5.513, 0.102, 5.498], [9.634, 0.686, 9.8], [9.247, 5.133, 12.071], [8.286, 7.635, 11.716], [1.048, 9.253, 6.262], [4.401, 6.578, 8.386], [4.318, 3.658, 9.59], [0.268, 1.223, 5.457], [4.09, 8.534, 10.223], [9.171, 1.807, 7.443], [7.974, 6.078, 5.329], [5.202, 2.493, 12.118], [6.774, 4.021, 6.307], [9.333, 6.546, 8.07], [5.836, 1.014, 12.472], [2.059, 8.61, 8.575], [0.095, 0.535, 12.233], [5.366, 3.629, 8.389], [9.483, 6.524, 9.683], [2.837, 3.448, 8.948], [5.141, 7.679, 9.324], [8.251, 4.642, 6.107], [4.1, 4.968, 10.57], [0.18, 7.23, 12.141], [6.192, 3.687, 12.528], [6.03, 10.327, 8.512], [4.247, 4.987, 6.344], [6.386, 0.124, 10.048], [10.263, 1.562, 8.595], [2.488, 8.422, 10.099], [8.074, 7.434, 7.516], [4.642, 2.486, 6.09], [9.298, 1.867, 5.823], [9.106, 3.44, 5.385], [8.701, 2.406, 11.694], [2.879, 0.58, 5.997], [6.587, 10.33, 11.632], [2.666, 5.548, 11.11], [4.71, 0.629, 7.971], [7.489, 8.835, 5.402], [1.913, 1.733, 10.769], [4.408, 0.924, 6.381], [2.151, 6.865, 10.376], [1.709, 0.498, 11.795], [7.22, 0.104, 7.458], [6.684, 7.404, 11.871], [5.75, 8.758, 8.275], [9.016, 5.047, 7.497], [2.831, 7.26, 6.441], [1.525, 4.384, 10.983], [1.837, 9.553, 11.041], [1.318, 0.357, 6.377], [1.547, 7.996, 7.168], [1.614, 3.112, 9.977], [2.509, 0.551, 13.148], [2.783, 5.78, 12.686], [7.268, 7.373, 6.082], [4.265, 6.544, 6.764], [6.076, 8.903, 12.139], [5.257, 3.793, 6.776], [1.049, 0.831, 7.914], [4.468, 8.625, 15.3], [5.643, 7.14, 6.122], [7.098, 10.354, 5.847], [4.779, 2.464, 10.568], [6.163, 6.99, 10.363], [0.276, 7.023, 7.45], [9.257, 0.987, 11.352], [5.439, 9.948, 14.989], [0.237, 2.99, 9.179], [8.124, 0.929, 5.185], [9.444, 6.543, 11.32], [3.895, 5.066, 17.758], [0.238, 2.497, 23.255], [0.239, 7.752, 23.253], [5.491, 3.65, 23.677], [9.148, 7.39, 17.454], [5.552, 3.808, 17.108], [8.992, 8.901, 23.678], [8.989, 10.336, 22.149], [0.254, 0.963, 19.54], [7.166, 8.166, 19.315], [1.984, 8.899, 23.679], [7.238, 7.753, 23.258], [7.238, 1.247, 21.669], [3.738, 1.247, 21.666], [1.989, 5.086, 22.156], [5.489, 8.901, 23.686], [8.989, 6.459, 23.627], [5.49, 5.35, 20.059], [3.941, 2.578, 18.041], [3.602, 10.287, 17.881], [7.235, 0.31, 15.752], [5.356, 9.069, 18.359], [7.523, 1.609, 19.47], [0.087, 10.144, 18.04], [7.242, 3.974, 21.862], [3.739, 6.498, 21.671], [0.242, 6.49, 21.674], [8.935, 10.392, 20.023], [0.24, 3.964, 21.864], [3.738, 7.749, 23.258], [5.486, 1.209, 23.623], [1.988, 10.334, 22.148], [9.355, 2.527, 19.575], [0.238, 9.214, 21.855], [1.991, 6.457, 23.628], [5.49, 5.09, 22.152], [1.963, 5.096, 15.501], [3.655, 1.173, 19.353], [3.049, 9.423, 15.329], [5.488, 10.338, 22.154], [8.992, 5.088, 22.155], [7.272, 6.175, 19.488], [8.99, 5.235, 19.97], [6.327, 4.712, 15.351], [0.2, 4.183, 19.446], [7.083, 9.11, 17.029], [1.987, 3.646, 23.684], [6.575, 3.038, 18.669], [3.739, 3.972, 21.867], [1.951, 5.129, 20.037], [0.208, 7.322, 14.928], [3.697, 6.061, 19.463], [5.983, 1.875, 15.975], [8.988, 1.207, 23.622], [3.74, 9.221, 21.869], [0.238, 1.24, 21.67], [8.077, 8.895, 14.708], [0.545, 4.734, 17.637], [7.238, 6.5, 21.674], [8.61, 1.351, 14.757], [8.684, 9.174, 18.265], [8.989, 3.649, 23.682], [5.487, 6.459, 23.626], [4.863, 8.025, 16.748], [7.239, 2.503, 23.251], [1.753, 9.533, 16.906], [7.238, 9.221, 21.867], [1.987, 1.204, 23.62], [3.738, 2.499, 23.252], [2.354, 3.737, 16.956], [5.532, 0.316, 19.715], [1.727, 7.78, 17.524], [2.021, 10.632, 20.048], [9.996, 8.975, 13.698], [0.162, 1.57, 15.007], [7.515, 6.82, 15.776], [1.877, 1.948, 16.044], [8.199, 10.359, 11.897], [7.975, 0.69, 17.73], [3.97, 2.79, 13.117], [6.459, 6.336, 13.025], [6.755, 5.629, 17.667], [4.614, 5.121, 13.936], [10.46, 3.257, 14.004], [8.245, 3.531, 13.621], [1.428, 2.531, 18.96], [0.443, 10.115, 15.345], [0.63, 5.393, 13.769], [4.533, 7.34, 14.374], [4.312, 7.885, 19.407], [0.447, 6.559, 16.787], [8.922, 5.386, 14.879], [4.005, 3.543, 15.653], [3.812, 1.301, 14.912]]}, "run_times": ["melt and quench of 2 cells with the learned potential PET-MAD, 64 runs (166 atoms): 3,061 to 6,061 s each on 4 vCPUs (AMD EPYC, Intel Xeon).", "r²SCAN relaxation, 127 runs (166 atoms): 162 to 914 s each on 16 vCPUs (AMD EPYC, Intel Xeon).", "HSE06 single point, 4 runs (166 atoms): 492 to 948 s each on 16 vCPUs (AMD EPYC, Intel Xeon)."]}